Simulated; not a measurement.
{"material": "amorphous La₄₁Ti₄₀Ta₁₉ oxide", "family": "optical oxide films and glasses", "design": {"base": "La", "second": "Ta", "second_percent": 19, "third": "Ti", "third_percent": 40, "fourth": null, "fourth_percent": 0}, "nominal_atomic_percent": {"La": 14.19, "O": 65.4, "Ta": 6.57, "Ti": 13.84}, "method": "One cell of this glass, which learned potentials quenched from the melt and DFT then relaxed. One cell's values scatter about the glass's. Springs kept the hot anions from pairing. So fast a quench leaves more disorder than a real glass has, and the composition may really crystallise or unmix. VASP then calculated the cells in r²SCAN+rVV10 at one k-point, without spin. A cell counts as relaxed if no force is over 0.15 eV/Å. A learned potential proposes how the ions follow a strain or a field, and directions in which it slides are pinned. That can leave one cell's modulus a fifth too high. The moduli are Voigt's averages, an upper bound. Neighbours are counted within 1.32 times the cation's usual distance to its three nearest anions, and their means are over the cations. The mean bond length averages each kind of bond's median. The formation energy is from the elements' crystals and molecules, whose runs had their own cutoff and k-meshes, with no correction. The electrons' responses are plain r²SCAN's. The spectrum is of independent electrons on a finer mesh, with the empty bands raised by HSE06's shift. Tauc's line is fitted where α is 30,000 to 200,000 per cm, and no gap is given where it ends well below the cells' lowest transitions. The index is at 633 nm, from ε∞ in a finite field, with that spectrum's dispersion.", "check_against_measurements": {"summary": "Against measurements on dense films and bulk glasses of oxides and oxynitrides, this method's mean error, and its root-mean-square error in a change, were: density 1% low and 5% (45 cases); Young's modulus 18% low and 21% (29 cases); index 1% high and 3% (34 cases); dielectric constant κ 3% low and 37% (76 cases); Tauc gap 13% low and 23% (31 cases, and 1 with no value). Over amorphous materials of all sorts, they were 1% high and 2% for 50 bond lengths, and 1% high and 13% for 53 coordination numbers. No formation energy or thermal conductivity was compared.", "properties": {"density": {"bar": "met", "least_change_taken_as_resolved": "12%"}, "Young's modulus": {"bar": "missed, with an error in a change of 21% (23% among films), against a bar of 11% and 64% for predicting no change", "least_change_taken_as_resolved": "26%"}, "refractive index": {"bar": "missed, with an error in a change of 4.1% among films, against a bar of 3.5% and 19% for predicting no change", "least_change_taken_as_resolved": "7%"}, "dielectric constant κ": {"bar": "missed, with an error in a change of 37% (45% among films), against a bar of 15% and 90% for predicting no change", "least_change_taken_as_resolved": "57%"}, "Tauc gap": {"bar": "missed, with an error in a change of 23%, against a bar of 9% and 39% for predicting no change", "least_change_taken_as_resolved": "26%"}, "mean bond length": {"bar": "missed, with an error in a change of 2.7% among films, against a bar of 2% and 22% for predicting no change", "least_change_taken_as_resolved": "4%"}, "mean coordination number": {"bar": "missed, with an error in a change of 13% (15% among films), against a bar of 10% and 69% for predicting no change", "least_change_taken_as_resolved": "17%"}}}, "known_limit": "In the comparison with measurements, five of nine films with much La or Zr had a calculated κ of 1.6 to 1.8 times the measured one, though two of LaLuO₃ had a third too little. So a rise in κ that comes from adding either may not be real.", "atoms_in_the_cell": {"La": 15, "O": 68, "Ta": 7, "Ti": 14}, "density_g_per_cm3": 5.812, "mean_coordination": 6.194, "mean_bond_length_angstrom": 2.216, "formation_energy_ev_per_atom": -3.49, "failures": ["It gave no elastic constants. They came out unstable, which this method's noise can cause."], "structure_from_the_learned_potential": {"cubic_cell_side_angstrom": 11.335, "positions_angstrom": {"La": [[0.532, 0.035, 3.384], [8.777, 5.57, 5.918], [6.099, 4.061, 8.761], [7.466, 10.188, 2.437], [2.6, 5.209, 6.136], [6.155, 7.659, 11.317], [0.879, 6.15, 0.622], [8.289, 9.652, 6.041], [1.379, 10.107, 10.616], [8.393, 5.358, 2.179], [0.259, 11.253, 7.06], [5.469, 7.451, 4.457], [8.965, 10.551, 9.582], [6.063, 1.856, 0.622], [2.798, 2.418, 9.035]], "O": [[1.896, 1.227, 10.791], [3.064, 6.992, 4.772], [4.99, 5.467, 10.979], [5.419, 9.417, 1.23], [4.466, 10.469, 8.552], [10.822, 4.713, 9.978], [6.895, 9.142, 4.271], [1.619, 9.349, 8.147], [6.782, 0.061, 10.372], [4.717, 0.193, 5.871], [9.607, 3.655, 0.836], [4.975, 7.545, 9.071], [3.264, 1.774, 3.704], [10.845, 4.323, 6.195], [4.399, 4.348, 3.581], [3.901, 2.926, 1.205], [4.507, 2.871, 5.841], [8.193, 0.17, 4.431], [5.306, 6.635, 2.035], [9.038, 2.576, 5.419], [1.289, 3.776, 7.933], [1.441, 2.414, 2.052], [8.287, 8.008, 9.736], [10.252, 9.035, 7.627], [5.005, 1.956, 9.513], [10.626, 7.029, 2.718], [11.324, 7.568, 9.664], [2.121, 6.664, 7.976], [5.41, 0.269, 2.978], [10.954, 0.363, 1.248], [6.914, 1.628, 7.841], [10.142, 2.085, 3.169], [10.313, 6.184, 7.843], [9.212, 7.622, 5.068], [9.797, 6.545, 0.267], [7.957, 7.688, 1.643], [4.925, 5.536, 6.112], [3.792, 4.685, 8.677], [9.24, 0.451, 7.289], [9.731, 4.619, 3.875], [9.005, 9.802, 0.43], [10.679, 10.0, 5.135], [9.851, 9.456, 2.898], [9.455, 1.636, 10.678], [4.242, 8.879, 6.436], [2.607, 6.927, 10.724], [4.258, 0.383, 0.578], [2.34, 10.984, 1.844], [6.894, 10.124, 7.988], [7.117, 3.972, 6.601], [0.6, 7.577, 5.822], [8.244, 5.25, 9.462], [7.347, 3.177, 10.481], [1.194, 8.879, 3.481], [6.998, 5.435, 4.253], [3.882, 9.29, 3.549], [6.391, 4.087, 1.623], [2.111, 10.312, 5.616], [2.682, 5.067, 1.785], [9.559, 3.097, 8.32], [8.104, 1.271, 1.935], [0.316, 8.539, 0.712], [6.728, 7.763, 6.734], [2.441, 0.712, 7.613], [1.383, 4.08, 4.209], [0.338, 1.632, 5.256], [6.498, 2.438, 4.188], [11.19, 11.003, 9.43]], "Ta": [[10.977, 3.276, 4.608], [4.717, 4.966, 1.474], [0.453, 7.946, 7.807], [5.766, 4.169, 5.144], [9.512, 6.636, 9.683], [10.824, 8.249, 4.3], [9.855, 8.378, 1.309]], "Ti": [[9.821, 1.688, 1.204], [9.122, 3.434, 10.383], [5.889, 0.359, 8.881], [2.701, 1.361, 1.018], [2.64, 3.483, 2.924], [2.568, 8.724, 4.658], [8.267, 1.764, 3.863], [5.575, 8.724, 7.708], [3.464, 6.412, 9.266], [10.991, 4.349, 8.159], [4.246, 10.49, 2.1], [3.474, 10.69, 6.892], [8.511, 2.063, 7.142], [4.796, 1.423, 4.555]]}}, "structure_relaxed_by_dft": {"cubic_cell_side_angstrom": 11.343, "positions_angstrom": {"La": [[0.519, 0.034, 3.379], [8.774, 5.559, 5.952], [6.111, 4.09, 8.787], [7.473, 10.199, 2.449], [2.569, 5.239, 6.129], [6.162, 7.653, 11.333], [0.895, 6.216, 0.651], [8.308, 9.655, 6.035], [1.345, 10.159, 10.632], [8.383, 5.361, 2.202], [0.259, 11.253, 7.057], [5.474, 7.456, 4.478], [8.955, 10.536, 9.574], [6.068, 1.845, 0.613], [2.819, 2.424, 9.023]], "O": [[1.906, 1.258, 10.793], [3.061, 7.007, 4.759], [5.044, 5.47, 10.999], [5.455, 9.434, 1.228], [4.478, 10.478, 8.555], [10.792, 4.722, 9.991], [6.912, 9.137, 4.281], [1.635, 9.372, 8.145], [6.796, 0.072, 10.364], [4.715, 0.177, 5.868], [9.598, 3.657, 0.846], [4.994, 7.546, 9.08], [3.267, 1.794, 3.701], [10.865, 4.318, 6.209], [4.4, 4.333, 3.575], [3.906, 2.926, 1.172], [4.49, 2.86, 5.847], [8.195, 0.18, 4.438], [5.323, 6.634, 2.057], [9.046, 2.581, 5.424], [1.298, 3.796, 7.959], [1.435, 2.412, 2.058], [8.303, 8.013, 9.766], [10.264, 9.049, 7.639], [5.019, 1.962, 9.516], [10.649, 7.039, 2.717], [11.34, 7.563, 9.67], [2.13, 6.683, 7.989], [5.41, 0.287, 2.957], [10.967, 0.361, 1.246], [6.907, 1.622, 7.826], [10.144, 2.09, 3.165], [10.331, 6.185, 7.851], [9.235, 7.604, 5.089], [9.81, 6.554, 0.282], [7.958, 7.685, 1.638], [4.893, 5.538, 6.119], [3.795, 4.697, 8.712], [9.245, 0.445, 7.298], [9.718, 4.614, 3.888], [8.994, 9.827, 0.441], [10.692, 9.997, 5.139], [9.843, 9.439, 2.919], [9.474, 1.636, 10.687], [4.286, 8.875, 6.444], [2.637, 6.939, 10.743], [4.251, 0.365, 0.551], [2.346, 11.018, 1.855], [6.91, 10.123, 7.983], [7.098, 3.988, 6.607], [0.602, 7.563, 5.839], [8.232, 5.267, 9.448], [7.354, 3.182, 10.499], [1.197, 8.89, 3.472], [6.991, 5.43, 4.266], [3.908, 9.3, 3.528], [6.398, 4.064, 1.655], [2.125, 10.302, 5.614], [2.687, 5.059, 1.771], [9.553, 3.1, 8.317], [8.104, 1.269, 1.937], [0.3, 8.571, 0.701], [6.758, 7.736, 6.746], [2.453, 0.707, 7.603], [1.375, 4.088, 4.21], [0.332, 1.628, 5.254], [6.496, 2.432, 4.22], [11.173, 11.033, 9.429]], "Ta": [[10.975, 3.275, 4.611], [4.732, 4.96, 1.486], [0.464, 7.958, 7.817], [5.753, 4.172, 5.155], [9.529, 6.628, 9.702], [10.842, 8.237, 4.31], [9.838, 8.386, 1.305]], "Ti": [[9.825, 1.688, 1.201], [9.132, 3.424, 10.394], [5.892, 0.362, 8.876], [2.707, 1.385, 1.014], [2.631, 3.493, 2.93], [2.587, 8.745, 4.622], [8.262, 1.777, 3.858], [5.612, 8.713, 7.709], [3.474, 6.43, 9.267], [10.998, 4.352, 8.164], [4.257, 10.514, 2.072], [3.474, 10.68, 6.902], [8.514, 2.052, 7.145], [4.79, 1.426, 4.568]]}}, "run_times": ["melt and quench on the learned potential PET-MAD-S 1.6 (with VASP's single points, to correct its pressure), 6 runs (98 to 104 atoms): 7,317 to 10,290 s each on 4 vCPUs (AMD EPYC, Intel Xeon).", "r²SCAN+rVV10 relaxation in VASP, 6 runs (98 to 104 atoms): 568 to 9,259 s each on 16 vCPUs (AMD EPYC, Intel Xeon).", "r²SCAN response to a field in VASP, 4 runs (98 to 104 atoms): 1,686 to 4,693 s each on 16 vCPUs (AMD EPYC, Intel Xeon).", "r²SCAN+rVV10 force constants in VASP, 4 runs (98 to 104 atoms): 708 to 1,603 s each on 16 vCPUs (AMD EPYC, Intel Xeon).", "r²SCAN+rVV10 elastic constants in VASP, 5 runs (98 to 104 atoms): 1,871 to 4,397 s each on 16 vCPUs (AMD EPYC, Intel Xeon).", "HSE06 levels in VASP, 4 runs (98 to 104 atoms): 436 to 779 s each on 16 vCPUs (AMD EPYC).", "r²SCAN optical spectrum in VASP, 4 runs (98 to 104 atoms): 1,049 to 1,551 s each on 16 vCPUs (AMD EPYC, Intel Xeon).", "r²SCAN+rVV10 elastic constants in VASP, with no result: 2,099 s on 16 vCPUs (AMD EPYC)."]}